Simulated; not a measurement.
{"material": "amorphous In₆₀Mg₂₉Ga₁₁ oxide", "family": "amorphous oxide semiconductors", "design": {"base": "In", "second": "Mg", "second_percent": 29, "third": "Ga", "third_percent": 11, "fourth": null, "fourth_percent": 0}, "nominal_atomic_percent": {"Ga": 4.67, "In": 25.48, "Mg": 12.31, "O": 57.54}, "method": "The learned potential PET-MAD-S 1.6 cooled 6 melts of about 99 atoms (starting temperature 3100 to 3600 K) at 70 to 210 K/ps, with its pressure corrected to DFT's, to 45% of their starting temperature, and then to 300 K in a few ps. r²SCAN+rVV10 then relaxed each glass's atoms and volume at 0 K. Springs kept the hot anions from pairing. So fast a quench leaves more disorder than a real glass has, and the composition may really crystallise or unmix. VASP then calculated the cells in r²SCAN+rVV10 at one k-point, without spin. A cell counts as relaxed if no force is over 0.15 eV/Å. A learned potential proposes how the ions follow a strain or a field, and directions in which it slides are pinned. That can leave one cell's modulus a fifth too high. The moduli are Voigt's averages, an upper bound. Neighbours are counted within 1.32 times the cation's usual distance to its three nearest anions, and their means are over the cations. The mean bond length averages each kind of bond's median. The formation energy is from the elements' crystals and molecules, whose runs had their own cutoff and k-meshes, with no correction. The electrons' responses are plain r²SCAN's. ε∞ is from our DFT code, by perturbation theory on a 3×3×3 mesh, with the cells as VASP had relaxed them. The ions' part of κ is VASP's, with Born charges from a finite field at one k-point. The spectrum is VASP's, of independent electrons on a 3×3×3 mesh, with the empty bands raised by HSE06's shift. Tauc's line is fitted where α is 30,000 to 200,000 per cm, and no gap is given where it ends well below the cells' lowest transitions. The index is at 633 nm, from our DFT code's ε∞, with that spectrum's dispersion.", "check_against_measurements": {"summary": "Against measurements on dense films and bulk glasses of oxides and oxynitrides, this method's mean error, and its root-mean-square error in a change, were: density 1% low and 5% (45 cases); Young's modulus 18% low and 21% (29 cases); index 1% high and 3% (34 cases); dielectric constant κ 3% low and 37% (76 cases); Tauc gap 13% low and 23% (31 cases, and 1 with no value). Over amorphous materials of all sorts, they were 1% high and 2% for 50 bond lengths, and 1% high and 13% for 53 coordination numbers. No formation energy or thermal conductivity was compared. Those cases had ε∞ from VASP's finite field at one k-point, so the index and κ with our DFT code's ε∞ haven't been compared with measurements.", "properties": {"density": {"bar": "met", "least_change_taken_as_resolved": "12%"}, "Young's modulus": {"bar": "missed, with an error in a change of 21% (23% among films), against a bar of 11% and 64% for predicting no change", "least_change_taken_as_resolved": "26%"}, "refractive index": {"bar": "missed, with an error in a change of 4.1% among films, against a bar of 3.5% and 19% for predicting no change", "least_change_taken_as_resolved": "7%"}, "dielectric constant κ": {"bar": "missed, with an error in a change of 37% (45% among films), against a bar of 15% and 90% for predicting no change", "least_change_taken_as_resolved": "57%"}, "mean bond length": {"bar": "missed, with an error in a change of 2.7% among films, against a bar of 2% and 22% for predicting no change", "least_change_taken_as_resolved": "4%"}, "mean coordination number": {"bar": "missed, with an error in a change of 13% (15% among films), against a bar of 10% and 69% for predicting no change", "least_change_taken_as_resolved": "17%"}}}, "density_g_per_cm3": {"mean": 5.882, "standard_error": 0.045, "cells": 6}, "youngs_modulus_gpa": {"mean": 116.256, "standard_error": 4.932, "cells": 6}, "refractive_index": {"mean": 2.064, "standard_error": 0.009, "cells": 4}, "static_dielectric_constant": {"mean": 14.738, "standard_error": 1.003, "cells": 4}, "mean_coordination": {"mean": 5.241, "standard_error": 0.052, "cells": 6}, "mean_bond_length_angstrom": {"mean": 2.1, "standard_error": 0.003, "cells": 6}, "formation_energy_ev_per_atom": {"mean": -2.076, "standard_error": 0.006, "cells": 6}, "reuss_lower_bound_on_youngs_modulus_gpa": 105.334, "neighbours": {"Ga": {"O": {"number": 4.393, "median_distance_angstrom": 1.879}}, "In": {"O": {"number": 5.507, "median_distance_angstrom": 2.155}}, "Mg": {"O": {"number": 5.014, "median_distance_angstrom": 2.048}}, "O": {"Ga": {"number": 0.359, "median_distance_angstrom": 1.879}, "In": {"number": 2.44, "median_distance_angstrom": 2.155}, "Mg": {"number": 1.067, "median_distance_angstrom": 2.048}}}, "notes_on_the_results": {"remarks": ["1 of the 6 melts showed Bragg peaks at first, and ended amorphous only when cooled again, faster.", "HSE06's highest filled and lowest empty levels at Γ, which may be a defect's, lie 2.36, 2.39, 2.65, 2.51 eV apart in the cells. It puts the six levels on each side of the gap 1.06 eV further apart, on average, than r²SCAN does.", "No Tauc gap is given, since the fitted line ends below the cells' lowest transitions.", "The cells' own indices are 2.091, 2.049, 2.063, 2.054, and those cells' mean density is 5.882 g/cm³."]}, "run_times": ["r²SCAN response to a field in our DFT code, 4 runs (99 to 101 atoms): 26 to 34 s each on one H100."]}